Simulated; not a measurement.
{"formula": "La6MgSn", "space_group": "P4/mmm", "property": "magnetic ground state among collinear orders", "method": {"name": "r²SCAN", "program": "dft", "known_error": "On metals with no moment on V to Ni or in an f shell in our tests, it told rightly whether a magnet has a net moment or is an antiferromagnet in 4 of 7, gave moments to 7 of 18 that have no magnetic order, and made weak magnets' moments several times too large. Its competing phases and elements may have used any of our builds. Put on one zero, their energies agreed within 0.13 meV per atom in nine of ten, but about one magnetic run in fifty ended in another state."}, "notes": ["The moments are spins alone, and a site's is that within a sphere whose radius is about 0.4 of its atom's shortest bond.", "A label such as La1 counts that element's sites, in the structure's order.", "The polarisation is averaged over about 0.1 eV."], "caution": "Some of these results are doubtful; see the notes after them.", "values": {"magnetic_order": "ferromagnetic", "kind_of_order_is_decided_in_this_method": false, "net_moment_μB_per_formula_unit": 0.56, "magnetisation_T": 0.024, "site_moments_μB": {"La1": 0.22, "La2": -0.1, "La3": 0.05}, "spin_polarisation_at_fermi_level_percent": 3, "list_of_orders": [{"order": "parallel spins", "energy_meV_per_magnetic_atom": 0}, {"order": "no moments", "energy_meV_per_magnetic_atom": 5.6}]}, "structure": {"cell": {"a": 5.094, "c": 10.181}, "sites": [["La", "1a", 0, 0, 0], ["La", "1b", 0, 0, 0.5], ["La", "4i", 0, 0.5, 0.2557], ["Mg", "1c", 0.5, 0.5, 0], ["Sn", "1d", 0.5, 0.5, 0.5]], "relaxed_in": "r²SCAN", "starting_structure": "a calculated one from the Alexandria database"}, "ground_state": {"method": "r²SCAN", "program": "dft", "energy_above_hull_meV_per_atom": 31}, "notes_on_the_results": {"notes": ["By their coarse meshes of k-points, the list's energies can be several meV off.", "The magnetic order is undecided, since a rougher run with opposed spins, which are slight within the atomic spheres, ended near or below parallel spins and wasn't followed up. The values are for the lowest of the other states. DFT often gives a metal weak moments that the real one lacks, so this one's may not be real.", "No state is clearly lower than this one, of those found from eight collinear starts. The list's distances and energies, per magnetic atom, are from rougher runs with fewer k-points, on the structure relaxed from parallel spins. With the full k-points, and relaxed only where that promised a gain, the best other state lies 7.2 meV per magnetic atom higher. One rougher run, whose opposed spins are slight within the atomic spheres, ended 2.6 meV per magnetic atom above parallel spins, and isn't counted among the other states. So parallel spins may lead by less or not at all. The atoms that count as magnetic here are 1/6 of the La.", "Its bands and formation energy have no values with spin–orbit coupling, since the further runs for that didn't find the crystal's magnetic state again.", "The sizes of their spin moments in μB with the coupling, and in brackets without it, are: La 0.21 (0.21), net 2.01 (1.99) per formula unit."]}}